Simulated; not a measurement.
{"film": "amorphous InGaZnO₄ of low density (5.53 g/cm³)", "defect": "one added H", "method": "Plane-wave PAW DFT in VASP 6.6.1, with the potentials In_d, Ga_d_GW, Zn, O and H, at 450 eV, in a periodic amorphous cell of about 72 metal atoms, made self-consistent at the one k-point (¼, ¼, ¼). Each run begins with a rough one in PBEsol, which in a charged cell gives a BRMIX warning, as it starts from neutral atoms. Every run is a single point at a structure that r²SCAN relaxed in our DFT code, in a cell that a learned potential had quenched. A defect's structure is a minimum from a search about one site. It needn't be the lowest there, nor its charge the stable one. The cell has one defect for about 100 O, and a uniform background cancels any charge. Its O are matched to the perfect film's by the least movement, which also names any vacant site, and a distance from the defect is from the nearest of that site and its H. r²SCAN and LAK are meta-GGAs, and HSE06 is a screened hybrid. A quadrupole coupling, as NMR sees it, is C_Q = eQV_zz/h, where V_zz is the largest principal value in size of the electric field gradient at the nucleus, with the atoms at rest and no spin. η is that tensor's asymmetry, from 0 to 1, and near 1 the sign of C_Q means little. Q is 2.85783 for ²H, −25.58 for ¹⁷O, 772 for ¹¹⁵In, 107 for ⁷¹Ga and 122 for ⁶⁷Zn, in mb (Pyykkö, Mol. Phys. 116, 1328, 2018), the last good to 8%. The cores are frozen, so their polarisation is left out. The atoms described are any H, any hydroxyl's O, the nearest metal to any H on metal and, where electrons are trapped, the nearby metal or pair of metals whose spheres gain most s electrons in r²SCAN. Beside an H, those must also match the metals that hold the electrons in our DFT code. If that leaves no O or no metal, the most changed one is added, which is that within 4 Å whose 1s level the defect moves most, up or down. In, Ga and Zn count as bonded to O within 2.65, 2.35 and 2.5 Å, and to H within 2.45, 2.2 and 2.25, and H to O within 1.3.", "film's_making": "The film is modelled by 8 cubic, periodic and stoichiometric cells of 168 atoms, with no surface and no hydrogen of their own. A learned potential cooled each from a melt, at 10 K/ps from 1,900 to 700 K, in a swollen box that it then released, which left it less dense, with wider voids. r²SCAN relaxed the cells to zero pressure, though a cube keeps a shear stress of about 1 GPa, and aged them: it put a vacancy (neutral, and +2) or a proton at each O, or a hydride beside each metal atom, relaxed, undid that and relaxed again, and kept any form that was over 0.04 eV lower with no O–O or metal–metal bond. A wider search can still find lower ones. A sputtered or ALD film isn't made so, and its structure may differ.", "known_errors": "Against PySCF's r²SCAN with all electrons in 11 small molecules, the gradients at In, Ga and Zn were on average 10 to 12% too small with the usual potentials, and 2 to 4% with semicore ones, which free the next s and p shells. With either they were about 4% too small at O, and 3% too large at H. In four cells of amorphous InGaZnO₄, semicore potentials raised In's by 10%, Ga's by 9% and Zn's by 4%. No value here is corrected for that. In five defects' cells with the usual potentials, a cutoff of 600 eV or four k-points moved an element's in r²SCAN by under 1% on average. No larger cell was tried, and no second code has repeated a film.", "lab_check": "Against seven measured couplings of Zn, Ga and O in crystalline oxides and hydroxides, r²SCAN's median miss was 20%, which misses our bar of 15%, LAK's 20% and HSE06's 18%. r²SCAN's were 20 to 26% too small at three Ga, 43% at the one Zn, and up to 17% too large at three O. With semicore potentials, which we tried afterwards, its median miss was 18%. We found none at In or H, or in a film.", "series": "Quadrupole couplings: added H atoms in amorphous InGaZnO₄ of low density (5.53 g/cm³)", "cell": {"name": "cell 4, site 130", "atoms_with_no_defect": "In24 Ga24 Zn24 O96", "side_Å": 13.16, "film's_density_g/cm³": 5.53}, "charge": "−1", "hydrogen_is": "H on metal", "atoms_within_4_Å_of_the_defect_or_described_below,_by_their_numbers_in_this_cell,_xyz_in_Å": "H 168: 0.00 0.00 0.00; Ga 39: -0.95 -1.16 0.44; O 82: 1.82 1.35 -0.24; O 97: 0.78 0.28 2.28; In 14: 1.28 -1.06 -1.81; O 137: -0.79 -1.97 -1.33; In 19: 0.03 2.16 -1.32; Zn 62: 1.61 -1.33 1.59; Ga 38: 1.20 1.85 1.45; O 130: -2.08 1.16 -1.19; O 117: 0.18 0.47 -2.66; O 162: -0.02 -2.43 1.41; Zn 70: -1.63 -0.35 -2.33; O 73: -2.63 -0.72 0.90; O 153: -0.13 2.87 0.69; O 158: 2.35 -1.89 -0.21; In 4: -3.51 1.20 0.72; O 126: 3.28 0.11 -1.96; Ga 40: 3.01 1.89 -1.52; O 106: -2.44 1.96 2.39", "about_this_form": ["This form came from a search for H on metal, which usually isn't the lowest at this charge: in r²SCAN a hydroxyl beside a metal–metal bond is often lower."], "nuclei": [{"nucleus": "²H of atom 168", "is": "an H on metal", "neighbours_(and_how_many_O_each_metal_has)": "Ga at 1.56 Å (3 O); nearest O at 2.28 and 2.43 Å", "C_Q_MHz": {"r²SCAN": 0.075, "LAK": 0.078, "HSE06": 0.075}, "η": {"r²SCAN": 0.07, "LAK": 0.06, "HSE06": 0.07}}, {"nucleus": "¹⁷O of atom 97", "is": "the most changed O within 4 Å", "neighbours_(and_how_many_O_each_metal_has)": "Ga at 1.83 Å (4 O), Zn at 1.93 Å (4 O), Zn at 1.94 Å (4 O)", "from_the_defect_Å": 2.43, "in_the_perfect_film": "Ga at 1.91 Å (4 O), Ga at 1.92 Å (4 O), Zn at 2.06 Å (4 O), Zn at 2.16 Å (4 O)", "moved_from_there_Å": 0.67, "in_the_perfect_film_in_r²SCAN": {"C_Q_MHz": 3.69, "η": 0.7}, "C_Q_MHz": {"r²SCAN": -4.46, "LAK": -4.27, "HSE06": -4.59}, "η": {"r²SCAN": 0.9, "LAK": 0.86, "HSE06": 0.91}}, {"nucleus": "⁷¹Ga of atom 39", "is": "the nearest metal to an H on metal", "neighbours": "O at 1.80, 1.85 and 1.96 Å; H at 1.56 Å; nearest metal Zn at 2.81 Å", "from_the_defect_Å": 1.56, "in_the_perfect_film": "O at 1.78, 1.88, 1.91 and 1.92 Å; nearest metal Zn at 2.74 Å", "moved_from_there_Å": 0.44, "in_the_perfect_film_in_r²SCAN": {"C_Q_MHz": -26.6, "η": 0.85}, "C_Q_MHz": {"r²SCAN": 24.6, "LAK": 25.0, "HSE06": 25.5}, "η": {"r²SCAN": 0.49, "LAK": 0.49, "HSE06": 0.48}}], "other_atoms_within_4_Å": {"columns": "the atom (and its neighbours), its distance from the defect in Å, C_Q in MHz in the perfect film in r²SCAN, the same here in r²SCAN, LAK and HSE06, and η here in r²SCAN", "rows": ["O 82 (InGa2, was In2Ga2) 2.28 -2.38 -3.03 -2.84 -3.16 0.95", "In 14 (5 O, was 6 O) 2.46 -189 -232 -231 -244 0.67", "O 137 (InGaZn2) 2.50 1.77 2.22 2.08 2.27 0.75", "In 19 (6 O) 2.53 120 140 139 148 0.73", "Zn 62 (4 O) 2.62 29.3 36.4 37.1 36.6 0.13", "Ga 38 (4 O) 2.64 -18.4 19.3 19.3 19.9 0.88", "O 130 (In2GaZn) 2.66 -1.78 -1.82 -1.67 -1.89 0.76", "O 117 (In2Zn2) 2.71 -1.84 -1.64 -1.53 -1.75 0.38", "O 162 (InGaZn, was InGaZn2) 2.81 3.19 4.81 4.50 5.03 0.37", "Zn 70 (4 O) 2.87 -21.3 -22.6 -22.7 -23.4 0.98", "O 73 (InGaZn) 2.87 5.35 4.61 4.22 4.86 0.86", "O 153 (InGaZn) 2.95 5.86 5.92 5.55 6.13 0.38", "O 158 (InZn3) 3.02 2.02 2.54 2.44 2.64 0.24", "In 4 (6 O) 3.78 219 208 207 218 0.47", "O 126 (In2GaZn) 3.82 -2.39 -2.69 -2.67 -2.71 0.33", "Ga 40 (4 O) 3.87 25.4 20.2 20.2 21.0 0.73", "O 106 (InGaZn) 3.94 5.36 5.76 5.38 5.97 0.71"]}, "run_times": ["r²SCAN ground state, with core levels and field gradients, in VASP, 2 runs (168 to 169 atoms): 605 to 694 s each on 16 vCPUs (AMD EPYC).", "LAK ground state, with core levels and field gradients, in VASP (169 atoms): 1,044 s on 16 vCPUs (AMD EPYC).", "HSE06 ground state, with core levels and field gradients, in VASP (169 atoms): 2,755 s on 16 vCPUs (Intel Xeon)."]}